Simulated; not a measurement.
{"property": "how strain changes a hop's barrier", "host": "wurtzite BeO", "formula": "BeO", "defect": "Ni on a site of Be paired with a vacancy of Be", "symbol": "Ni_Be–v_Be", "method": "Plane-wave PAW DFT, in a supercell of 224 sites with one k-point away from Γ, Gaussian smearing of 0.01 eV and no symmetry, at 0 K and without vibrations, dispersion or spin–orbit coupling. The starts are the lowest form and the highest saddle of the lowest path for long-range travel that a search with elastic bands had found in r²SCAN, without strain and with an older build. That path keeps the vacancy within 3.8 Å of the guest. r²SCAN relaxed the atoms to 0.005 eV/Å without strain, and to 0.01 at each strain of the series. The saddle, to twice those forces, came from a minimum-mode search that tested its curvature and order once but not its ends, and was mostly followed by relaxations across that mode and our own Newton steps along it. HSE06 and PBEsol each moved the atoms again, without strain. Each method has its own lattice and elastic constants, and its cutoff's middle is 570 eV in r²SCAN, 510 eV in HSE06 and 510 eV in PBEsol. Each relaxed cell was searched for lower electronic states, with an open shell's net spin held. A strained one starts from the unstrained structure and magnetic order, so another form may come lower under strain. Dipoles come from the stress less the perfect supercell's, averaged over the defect's own symmetry. Charged formation energies have Kumagai and Oba's correction, with r²SCAN's static permittivity and its slope in the strain. Their dipoles take the band edge's own slope, in place of the program's estimated offset. A barrier is a plain difference of energies.", "known_error": "This kind missed its check against measurements. The main methods missed five measured migration volumes, all small, by 93% of their mean size on average. Only one was in a host with a gap, germanium, where r²SCAN has the right sign but over twice the size. No saddle's anisotropy was checked. A migration volume can depend on the supercell's size, mostly in oxides and Ge. In r²SCAN a larger supercell changed 13 of 77 migration volumes by over 10% and 0.5 Å³, with a median of 19% among those. Ten of them were among the 32 in oxides, and two among the five in Ge.", "definitions": "Strain and stress are positive in tension. The conventional cell's a lies along x and its b in the plane of x and y, and tensors are listed as xx, yy, zz, yz, xz and xy. The elastic dipole is minus the formation energy's slope in the strain, with the atoms' chemical potentials fixed. The relaxation volume is that energy's slope in the pressure, where 1 Å³ is 6.24 meV/GPa. It's the crystal's change of volume at a fixed number of sites. An atom's listed neighbours are only its nearest, and may leave out bonds that are over about a tenth longer. So these volumes and the series leave out the new site that a vacancy's atom may take elsewhere, which its formation volume and enthalpy would include. A charged defect's values depend on where its electrons go, and have the Fermi level tied to the valence band's top unless they name the conduction band. Where a strain splits either edge, dipoles and slopes take its mean. The barrier is the saddle's energy over the lowest form's, which needn't lie beside it, and leaves out the defect's formation. The migration dipole is the saddle's less the mean over the lowest form's orientations, and a positive migration volume means that pressure raises the barrier. Under biaxial strain the crystal is a film on the named plane with a free face, and under uniaxial stress a bar along the named direction with free sides, both by linear elasticity. Slopes are for the printed orientation under each equivalent plane or direction. The series takes at each sign the one that lowers the energy most, as if the defect could turn, and does so for the form and the saddle separately, so it gives the easiest copy of this hop, which needn't be enough for long-range travel. The barrier's slopes hold only while a strain splits the lowest form's orientations by less than kT.", "notes": ["Another form lay within 0.15 eV of the lowest, and could fall below it under strain.", "Another path's top lay within 0.15 eV of this saddle, and could come lower under strain.", "This charge needn't be the stable one at a given Fermi level.", "The series changes the barrier by more than the margin at which the search met another saddle on this path. No such rival was strained, so at the larger strains this needn't be the barrier to travel.", "Without strain, one such path runs only within one plane, or any equivalent one, and the search found none as low that spreads further.", "All the methods share a supercell and k-point that needn't have the host's symmetry. Where an unpaired electron has nearly equal orbitals to choose from, that can pick one or turn the dipole."], "host_crystal": {"space_group": "P6_3mc", "a_b_c_Å": {"r²SCAN": [2.691, 2.691, 4.371], "HSE06": [2.684, 2.684, 4.357], "PBEsol": [2.692, 2.692, 4.371]}, "volume_per_atom_Å3": {"r²SCAN": 6.85, "HSE06": 6.8, "PBEsol": 6.86}, "bulk_modulus_GPa": {"r²SCAN": 225, "HSE06": 228, "PBEsol": 217}, "elastic_constants_in_r²SCAN_GPa": {"C11": 462, "C12": 125, "C13": 87, "C33": 501, "C44": 149, "C66": 168}, "band_gap_eV": {"r²SCAN": 8.56, "HSE06": 9.65, "PBEsol": 7.52}, "gap_under_pressure_meV_per_GPa": {"r²SCAN": 49.3, "HSE06": 50.0, "PBEsol": 48.1}}, "lowest_form": {"charge": -2, "net_spin_μB": 2, "structure_in_r²SCAN": {"point_group_within_0.04_Å": "m", "in_words": "One Ni lies between the sites, with 1 O at 1.82 Å, 4 O at 2.03 to 2.05 Å, 1 Be at 2.13 Å and 1 Be at 2.34 Å. A site of Be, which in the perfect crystal has 4 neighbours at a mean 1.65 Å, is empty, with 4 O at 1.81 to 1.84 Å from its middle. A second has the same distances. The host's other largest moves are O by 0.31 Å. The largest moments, in μB, are 1.63 on Ni.", "nearest_atoms_Å": ["Ni 0.00 0.30 0.23", "O -2.83 -1.01 -0.69", "O 2.83 -1.01 -0.69", "O 0.00 -1.18 -0.82", "O -1.30 -0.15 1.71", "O 1.30 -0.15 1.71", "O 1.30 1.59 -0.70", "O -1.30 1.59 -0.70", "Be 0.00 2.39 -0.20", "Be 0.00 -0.97 2.19"]}, "Bader_charges_and_volumes_in_r²SCAN": "Ni +1.26 e and 8.3 Å³; the perfect host's Be +1.76 e and 1.4 Å³; the perfect host's O -1.76 e and 12.3 Å³", "elastic_dipole_eV": {"r²SCAN": [14.1, 25.7, 9.5, -0.6, 0.0, 0.0], "HSE06": [14.7, 26.5, 11.0, -0.6, 0.0, 0.0], "PBEsol": [13.8, 24.3, 7.3, -0.6, 0.0, 0.0]}, "relaxation_volume_Å3": {"r²SCAN": 11.7, "HSE06": 12.2, "PBEsol": 11.2}, "relaxation_volume_with_the_Fermi_level_at_the_conduction_band_Å3": {"r²SCAN": -4.1, "HSE06": -3.8, "PBEsol": -4.2}}, "saddle": {"charge": -2, "net_spin_μB": 2, "structure_in_r²SCAN": {"point_group_within_0.04_Å": "1", "in_words": "One Ni has 4 O at 1.85 to 1.94 Å, and lies 0.18 Å from a site of Be, which in the perfect crystal has 4 neighbours at a mean 1.65 Å. One Be lies between the sites, with 1 O at 1.47 Å and 1 O at 1.70 Å. A site of Be, which in the perfect crystal has 4 neighbours at a mean 1.65 Å, is empty, with 4 O at 1.71 to 1.83 Å from its middle. A site of Be, which in the perfect crystal has 4 neighbours at a mean 1.65 Å, is empty, with 4 O at 1.64 to 1.83 Å from its middle. The host's other largest moves are O by 0.32 Å and O by 0.31 Å. The largest moments, in μB, are 1.63 on Ni.", "nearest_atoms_Å": ["Ni -0.44 1.47 1.42", "Be 0.11 -0.40 -0.22", "O 0.97 -1.03 -1.23", "O 0.99 0.37 1.01", "O -0.46 -1.60 1.10", "O -0.63 1.41 -1.04", "O -1.94 -0.83 -1.16", "O -0.50 -3.43 -1.19", "O 2.34 1.50 -1.19", "O -0.54 3.27 0.97", "O -2.05 0.55 1.01", "O -0.50 1.41 3.36"]}, "Bader_charges_and_volumes_in_r²SCAN": "Ni +1.22 e and 8.8 Å³; Be +1.77 e and 1.6 Å³", "elastic_dipole_eV": {"r²SCAN": [26.3, 25.1, 4.1, 0.6, -0.8, -6.6], "HSE06": [27.1, 25.8, 5.6, 0.6, -0.8, -6.4], "PBEsol": [24.1, 23.3, 2.5, 0.6, -1.0, -6.4]}, "relaxation_volume_Å3": {"r²SCAN": 13.2, "HSE06": 13.7, "PBEsol": 12.3}, "relaxation_volume_with_the_Fermi_level_at_the_conduction_band_Å3": {"r²SCAN": -2.6, "HSE06": -2.3, "PBEsol": -3.1}}, "hop": {"largest_moves_between_its_ends": "Be by (1.4, 2.2, 0.0) Å", "barrier_eV": {"r²SCAN": 1.81, "HSE06": 1.83, "PBEsol": 1.64}, "migration_dipole_eV": {"r²SCAN": [6.4, 5.2, -5.3, 0.6, -0.8, -6.6], "HSE06": [6.5, 5.2, -5.3, 0.6, -0.8, -6.4], "PBEsol": [5.1, 4.3, -4.8, 0.6, -1.0, -6.4]}, "migration_volume_Å3": {"r²SCAN": 1.5, "HSE06": 1.5, "PBEsol": 1.1}, "slopes_of_the_barrier": {"meV_per_%_of_biaxial_strain": {"(0 0 1)": {"r²SCAN": -135, "HSE06": -136, "PBEsol": -112}}, "meV_per_%_of_strain_under_uniaxial_stress": {"[1 0 0]": {"r²SCAN": -58, "HSE06": -60, "PBEsol": -47}, "[1 1 0]": {"r²SCAN": 24, "HSE06": 23, "PBEsol": 31}, "[0 1 0]": {"r²SCAN": -118, "HSE06": -117, "PBEsol": -109}}}, "classical_rates_with_an_assumed_prefactor_of_1e13_per_s": {"at_400_°C": {"log10_of_hops_per_s": {"r²SCAN": -0.5, "HSE06": -0.7, "PBEsol": 0.7}, "factor_at_1_GPa_of_pressure": {"r²SCAN": 0.85, "HSE06": 0.85, "PBEsol": 0.88}, "range_of_the_methods_in_decades": 1.4}}}, "agreement_of_the_methods": "Each of the defect's volumes and slopes has 3 methods. Of the 9 that aren't close to zero, they agree on every sign, and their range is a median 18% of the largest size.", "series_in_r²SCAN": {"hydrostatic_pressure": {"volume_change_%": [-1.5, 0.0, 1.5], "pressure_GPa": [3.47, 0.0, -3.27], "lowest_form": {"mean_distance_from_Ni_to_its_3_nearest_O_Å": [1.947, 1.957, 1.967], "mean_distance_from_an_empty_site_of_Be_to_its_neighbours_Å": [1.813, 1.827, 1.841]}, "saddle": {"mean_distance_from_Ni_to_its_4_nearest_O_Å": [1.881, 1.888, 1.895], "mean_distance_from_an_empty_site_of_Be_to_its_neighbours_less_any_that_has_left_its_site_Å": [1.735, 1.751, 1.768]}, "barrier_eV": [1.836, 1.806, 1.772]}, "biaxial_strain_on_(0 0 1)": {"strain_%": [-2.0, -1.0, 0.0, 1.0, 2.0], "stress_GPa": [-12.19, -5.82, 0.0, 5.32, 10.16], "volume_change_per_unit_strain": 1.65, "lowest_form": {"mean_distance_from_Ni_to_its_3_nearest_O_Å": [1.941, 1.949, 1.957, 1.965, 1.973], "mean_distance_from_an_empty_site_of_Be_to_its_neighbours_Å": [1.798, 1.812, 1.827, 1.842, 1.858]}, "saddle": {"mean_distance_from_Ni_to_its_4_nearest_O_Å": [1.866, 1.877, 1.888, 1.899, 1.911], "mean_distance_from_an_empty_site_of_Be_to_its_neighbours_less_any_that_has_left_its_site_Å": [1.712, 1.731, 1.751, 1.772, 1.792]}, "barrier_eV": [2.068, 1.939, 1.806, 1.67, 1.534]}, "uniaxial_stress_along_[1 0 0]_unless_another_is_named": {"strain_%": [-1.0, 0.0, 1.0], "stress_GPa": [-4.33, 0.0, 4.08], "volume_change_per_unit_strain": 0.62, "lowest_form": {"direction": ["[1 0 0]", null, "[1 1 0]"], "mean_distance_from_Ni_to_its_3_nearest_O_Å": [1.954, 1.957, 1.96], "mean_distance_from_an_empty_site_of_Be_to_its_neighbours_Å": [1.823, 1.827, 1.833]}, "saddle": {"direction": ["[1 1 0]", null, "[0 1 0]"], "mean_distance_from_Ni_to_its_4_nearest_O_Å": [1.884, 1.888, 1.892], "mean_distance_from_an_empty_site_of_Be_to_its_neighbours_less_any_that_has_left_its_site_Å": [1.744, 1.751, 1.759]}, "barrier_eV": [1.852, 1.806, 1.724]}}, "run_times": ["r²SCAN relaxation and search for lower states of the perfect supercell, in the DFT code (224 atoms): 176 s on 8 vCPUs (AMD EPYC).", "r²SCAN relaxation and search for lower states, in the DFT code (223 atoms): 219 s on 8 vCPUs (AMD EPYC 9755).", "r²SCAN relaxations and searches for lower states under strain of the perfect supercell, in the DFT code, 5 runs (224 atoms): 192 to 613 s each on 8 vCPUs (AMD EPYC).", "r²SCAN relaxations and searches for lower states under strain, in the DFT code (223 atoms): 1,737 s on 8 vCPUs (AMD EPYC 9755).", "r²SCAN saddle search and search for lower states, in the DFT code (223 atoms): 1,701 s on 8 vCPUs (AMD EPYC 9755).", "r²SCAN saddle searches and searches for lower states under strain, in the DFT code (223 atoms): 3,359 s on 8 vCPUs (AMD EPYC 9755).", "HSE06 relaxation and search for lower states of the perfect supercell, in the DFT code (224 atoms): 24 s on one H200.", "HSE06 relaxation and search for lower states, in the DFT code (223 atoms): 26 s on one H100.", "HSE06 saddle search and search for lower states, in the DFT code (223 atoms): 37 s on one H100.", "PBEsol relaxation and search for lower states of the perfect supercell, in the DFT code (224 atoms): 72 s on 8 vCPUs (AMD EPYC).", "PBEsol relaxation and search for lower states, in the DFT code (223 atoms): 134 s on 8 vCPUs (AMD EPYC 9755).", "PBEsol saddle search and search for lower states, in the DFT code (223 atoms): 290 s on 8 vCPUs (AMD EPYC 9755)."]}